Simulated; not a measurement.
{"formula": "Hf5Te4", "space_group": "I4/m", "property": "core-level shift in X-ray photoemission", "of": {"line": "Hf 4f", "reference": "hafnium, in space group 194"}, "method": {"name": "r²SCAN without spin–orbit coupling, with a core electron lifted to the Fermi level on one atom in a supercell of 27 atoms, and the valence electrons relaxed (ΔSCF). Our own script subtracts the reference crystal's result", "program": "VASP 6.6.1", "known_error": "In our tests on 43 lines of metals it missed the measured shifts by 0.3 eV on average, and Pd's and Pt's in intermetallics were about 0.6 too high."}, "notes": ["The sites of Hf are numbered as the structure lists them, and a value without a site is the mean over its atoms.", "A positive shift is a higher binding energy than the reference's. The initial-state part is from the level's depth in the ground state, and the screening part is positive where the hole is screened less well than in the reference. Satellites, vibrations and surfaces are left out.", "The level's depth is from the crystal's own cell, and the screening part from two runs of the supercell with the same settings, with the hole and without. There the hole's atom is a species of its own, and the others may have softer PAW files.", "The reference was calculated at its measured structure."], "values": {"binding_energy_from_the_fermi_level_eV": 14.31, "binding_energy_shift_eV": 0.11, "initial_state_part_eV": 0.21, "screening_part_eV": -0.1, "binding_energy_from_the_fermi_level_by_site_eV": {"Hf1": 13.77, "Hf2": 14.45}, "binding_energy_shift_by_site_eV": {"Hf1": -0.43, "Hf2": 0.25}, "initial_state_part_by_site_eV": {"Hf1": -0.41, "Hf2": 0.36}, "screening_part_by_site_eV": {"Hf1": -0.02, "Hf2": -0.12}, "counted_from": "the Fermi level", "reference_counted_from": "the Fermi level"}, "structure": {"cell": {"a": 10.713, "c": 3.798}, "sites": [["Hf", "2a", 0, 0, 0], ["Hf", "8h", 0.3105, 0.3689, 0], ["Te", "8h", 0.0523, 0.2836, 0]], "relaxed_in": "r²SCAN", "starting_structure": "a calculated one from the Materials Project"}, "ground_state": {"method": "r²SCAN", "program": "our DFT code", "energy_above_hull_meV_per_atom": 27, "magnetic_order": "none"}, "run_times": {"this_property": ["VASP, r²SCAN ground state with its core levels, 2 runs: 29 s (2 atoms, 5,733 k-points) and 2.7 min (9 atoms, 648 k-points) on 16 vCPUs.", "VASP, r²SCAN ΔSCF core-level binding energy from a ground state and a core-hole run, 3 runs: from 3.4 min (27 atoms, 32 k-points) to 8.0 min (36 atoms, 48 k-points) on 16 vCPUs (AMD EPYC), summing to 18 min.", "Together these used 5.6 vCPU-hours.", "Its runs, timed or not, include those on its reference."]}}